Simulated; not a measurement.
{"formula": "La2MgAlO6", "space_group": "R-3", "property": "optical response and colour of a metal", "method": {"name": "r²SCAN", "program": "dft", "known_error": "In our tests on 21 metals, its reflectance near 633 nm missed the measured one by 4 percentage points in the median, but by 19 to 28 in copper, TiN and AuAl₂, and in an earlier test by 38 in VN."}, "notes": ["The spectrum is that of independent particles, without local fields or spin–orbit coupling. The free electrons' damping isn't calculated, but taken as 0.1 eV. The transitions between bands are smeared by 0.1 eV, and their lifetimes, which would smooth peaks and dips, are left out.", "A reflectance is a flat surface's at normal incidence, and the colour is that of its mirror reflection in daylight. They and ε are means over polarisations. The film is free-standing and has that mean ε, and the sunlight is AM1.5G. The sphere is far smaller than the wavelength, and a value for a range is a mean over photon energy. The dip is the lowest clear local minimum from 390 to 750 nm, and its place is only rough.", "These are the figures of the magnetic order that is given, and can change much with that order. The plasma energy and colour can be far off if the moments are false. r²SCAN misplaces the f levels of La, so the transitions from or to them are unreliable.", "The lowest plasmon is taken as the first energy at which ε₁ rises through zero with an ε₂ under 2, or under 5 if that zero is sharp. The strongest peak of energy loss can lie far higher.", "The remaining notes are on the crystal's structure and ground state.", "r²SCAN can give a metal moments that are too large, or that the real one lacks, and can choose the wrong order."], "caution": "The crystal's structure or ground state is in some doubt; see the notes after the results.", "structure": {"cell": {"a": 5.522, "c": 13.168}, "sites": [["La", "6c", 0, 0, 0.2506], ["Mg", "3a", 0, 0, 0], ["Al", "3b", 0, 0, 0.5], ["O", "18f", 0.0137, 0.4467, 0.2476]], "relaxed_in": "r²SCAN", "starting_structure": "a calculated one from the Alexandria database"}, "values": {"unscreened_plasma_energy_of_free_electrons_eV": 1.71, "least_unscreened_plasma_energy_over_polarisations_eV": 1.34, "polarisation_of_plasmon_and_onset": "along c", "lowest_plasmon_eV": 1.8, "interband_onset_eV": null, "width_of_clear_window_above_plasmon_eV": 3.7, "reflectance_percent": {"450 nm": 7, "550 nm": 4, "633 nm": 5, "650 nm": 5}, "permittivity_at_633_nm": {"ε1": 1.8, "ε2": 0.64}, "dip_in_reflectance": {"wavelength_nm": 580, "reflectance_percent": 4}, "interband_ε2": {"0.5 eV": 15, "0.75 eV": 7.5, "1 eV": 4.0, "1.25 eV": 1.6, "1.5 eV": 1.1, "2 eV": 0.61, "3 eV": 0.16, "5 eV": 0.04}, "colour_CIELAB": {"L*": 26, "a*": 4, "b*": -11, "C*": 11}, "sunlight_absorbed_by_an_opaque_piece_percent": 76, "daylight_through_a_10_nm_film_percent": 95, "width_of_hyperbolic_range_eV": 0.0, "absorption_of_a_small_sphere_in_water_um2_per_um3": {"400 to 700 nm": 2.8, "700 to 1350 nm": 22}, "mean_interband_ε2_from_800_to_2500_nm": 4.8}, "ground_state": {"method": "r²SCAN", "program": "dft", "energy_above_hull_meV_per_atom": 89, "magnetic_order": "ferromagnetic"}, "notes_on_the_results": {"notes": ["The free electrons' plasma energy is 1.71 eV (1.3 across c and 2.3 along c). The plasmon is given for light polarised along c, where the crystal conducts best. With the transitions between bands, the lowest plasmon lies at 1.80 eV, where that polarisation's ε₁ rises through zero and ε₂, with the free electrons' part, is 0.82. By axis, the lowest plasmons are: 1.33 eV across c and 1.80 eV along c.", "Up to 8 eV, the mean ε₂ of the transitions between bands has a local peak of 3.6 at 6.3 eV. For light polarised along c, the ε₂ of the transitions between bands is already over 1 at 0.3 eV, the lowest energy that is looked at, so no onset is given. But it falls under 1 higher up. Counting only energies below 5 eV, it stays there longest from 1.68 eV, and that stretch ends at 5.49 eV. It stays under 1 from the plasmon up to 5.49 eV, which is a clear window of 3.70 eV.", "Between 0.5 and 5 eV, a small sphere of it in water absorbs with its most prominent peak at 1.12 eV, where its cross-section for each volume is 31 μm² per μm³ and ε is −1.9 + 2.2i for the polarisation that absorbs most. The sphere's plasmon needs ε₁ near −3.5 and a small ε₂.", "From 1.34 eV to 1.79 eV, ε₁ is negative for one polarisation and positive for another. But to count as hyperbolic it has to be larger in size than ε₂ in both, and no such range is 0.05 eV wide. Within that stretch it comes nearest at 1.49 eV, where ε is 0.84 + 0.85i across c and −1.7 + 1.8i along c.", "The remaining notes are on the crystal's structure and ground state.", "The crystal's carriers and moments are those of holes in its anions' p bands. A functional without exact exchange spreads such holes too far, and so can a hybrid on the same symmetric structure. A real crystal would probably trap them, on single anions or in bonds between two, and not be a magnetic metal."]}, "run_times": {"this_property": ["r²SCAN single point with independent-particle optics (10 atoms, 9×9×9 k-mesh, 99 bands, k·p interpolation between the k-points, spin-polarised): 42 s on 16 vCPUs (AMD EPYC)."]}}